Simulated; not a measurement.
{"formula": "C6H14N8O2", "space_group": "C2/c", "property": "Bader charges", "method": {"name": "r²SCAN+rVV10, with Bader's analysis of the density", "program": "our DFT code", "known_error": "In our tests on over 100 crystals, our DFT code's and VASP's mean charges of an element differed by 0.01 e in the median, and by about 0.3 e at most, in perchlorates, where our DFT code's match a calculation with all the electrons."}, "notes": ["Sites are numbered by element in the order of the structure's list, and are given only where an element's atoms differ by 0.05 e or more.", "A Bader charge is not an oxidation state: in a salt it's usually smaller, and in an alloy it also counts how the atoms share the space.", "Our own script averages the atoms' charges, and gives any maximum of the density on a bond between two like atoms of a non-metal or metalloid to those atoms.", "The remaining notes are on the crystal's structure and ground state.", "In a crystal of molecules, the gap in r²SCAN+rVV10 was typically 35 to 45% narrower than by G₀W₀ in our tests."], "structure": {"cell": {"a": 6.575, "b": 11.485, "c": 13.957, "beta": 101.18}, "sites": [["C", "8f", 0.2128, 0.1604, 0.3806], ["C", "8f", 0.2226, 0.0352, 0.3575], ["C", "8f", 0.2526, 0.3152, 0.5101], ["H", "8f", 0.0616, 0.1948, 0.3446], ["H", "8f", 0.1063, 0.355, 0.4742], ["H", "8f", 0.1247, 0.1438, 0.5211], ["H", "8f", 0.1726, 0.2936, 0.6523], ["H", "8f", 0.2109, 0.3089, 0.8859], ["H", "8f", 0.235, 0.4641, 0.7934], ["H", "8f", 0.2546, 0.0807, 0.0453], ["O", "8f", 0.1999, 0.3941, 0.8864], ["N", "8f", 0.2082, 0.0543, 0.9157], ["N", "8f", 0.2249, 0.1509, 0.8627], ["N", "8f", 0.2469, 0.0081, 0.7712], ["N", "8f", 0.2482, 0.1242, 0.7757]], "relaxed_in": "r²SCAN+rVV10", "starting_structure": "a measured one from the Crystallography Open Database"}, "values": {"mean_charges_e": {"C": 0.39, "H": 0.29, "O": -1.27, "N": -0.47}, "charges_of_unlike_sites_e": {"C1": 0.05, "C2": 1.07, "C3": 0.04, "H1": 0.05, "H2": 0.02, "H3": 0.02, "H4": 0.07, "H5": 0.62, "H6": 0.59, "H7": 0.63, "N1": -0.77, "N2": -0.15, "N3": -0.89, "N4": -0.07}, "mean_basin_volumes_Å3": {"C": 7.7, "H": 4.5, "O": 19.6, "N": 13.5}}, "ground_state": {"method": "r²SCAN+rVV10", "program": "our DFT code", "energy_above_hull_meV_per_atom": 208, "magnetic_order": "none"}, "notes_on_the_results": {"notes": ["The remaining notes are on the crystal's structure and ground state.", "Its volume ends 8% smaller than in the measured structure from which it began. The calculation leaves out thermal and zero-point expansion."]}, "run_times": {"this_property": ["Our DFT code, r²SCAN+rVV10 single point with Bader charges (60 atoms, 80 k-points): 26 s on 16 vCPUs (AMD EPYC)."]}}